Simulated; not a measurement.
{"material": "amorphous Si₆₇La₂₃B₅Mg₅ oxide", "family": "silicate glasses and oxynitrides", "design": {"base": "Si", "second": "B", "second_percent": 5, "third": "La", "third_percent": 23, "fourth": "Mg", "fourth_percent": 5, "nitrogen": 0}, "nominal_atomic_percent": {"B": 1.78, "La": 8.19, "Mg": 1.78, "O": 64.41, "Si": 23.84}, "method": "One cell of this glass, which learned potentials quenched from the melt and DFT then relaxed. One cell's values scatter about the glass's. Springs kept the hot anions from pairing. So fast a quench leaves more disorder than a real glass has, and the composition may really crystallise or unmix. VASP then calculated the cells in r²SCAN+rVV10 at one k-point, without spin. A cell counts as relaxed if no force is over 0.15 eV/Å. A learned potential proposes how the ions follow a strain or a field, and directions in which it slides are pinned. That can leave one cell's modulus a fifth too high. The moduli are Voigt's averages, an upper bound. Neighbours are counted within 1.32 times the cation's usual distance to its three nearest anions, and their means are over the cations. The mean bond length averages each kind of bond's median. The formation energy is from the elements' crystals and molecules, whose runs had their own cutoff and k-meshes, with no correction. The electrons' responses are plain r²SCAN's. The spectrum is of independent electrons on a finer mesh, with the empty bands raised by HSE06's shift. Tauc's line is fitted where α is 30,000 to 200,000 per cm, and no gap is given where it ends well below the cells' lowest transitions. The index is at 633 nm, from ε∞ in a finite field, with that spectrum's dispersion.", "check_against_measurements": {"summary": "Against measurements on dense films and bulk glasses of oxides and oxynitrides, this method's mean error, and its root-mean-square error in a change, were: density 1% low and 5% (45 cases); Young's modulus 18% low and 21% (29 cases); index 1% high and 3% (34 cases); dielectric constant κ 3% low and 37% (76 cases); Tauc gap 13% low and 23% (31 cases, and 1 with no value). Over amorphous materials of all sorts, they were 1% high and 2% for 50 bond lengths, and 1% high and 13% for 53 coordination numbers. No formation energy or thermal conductivity was compared.", "properties": {"density": {"bar": "met", "least_change_taken_as_resolved": "12%"}, "Young's modulus": {"bar": "missed, with an error in a change of 21% (23% among films), against a bar of 11% and 64% for predicting no change", "least_change_taken_as_resolved": "26%"}, "refractive index": {"bar": "missed, with an error in a change of 4.1% among films, against a bar of 3.5% and 19% for predicting no change", "least_change_taken_as_resolved": "7%"}, "dielectric constant κ": {"bar": "missed, with an error in a change of 37% (45% among films), against a bar of 15% and 90% for predicting no change", "least_change_taken_as_resolved": "57%"}, "Tauc gap": {"bar": "missed, with an error in a change of 23%, against a bar of 9% and 39% for predicting no change", "least_change_taken_as_resolved": "26%"}, "mean bond length": {"bar": "missed, with an error in a change of 2.7% among films, against a bar of 2% and 22% for predicting no change", "least_change_taken_as_resolved": "4%"}, "mean coordination number": {"bar": "missed, with an error in a change of 13% (15% among films), against a bar of 10% and 69% for predicting no change", "least_change_taken_as_resolved": "17%"}}}, "atoms_in_the_cell": {"B": 2, "La": 8, "Mg": 2, "O": 65, "Si": 24}, "density_g_per_cm3": 3.387, "youngs_modulus_gpa": 55.077, "mean_coordination": 4.583, "mean_bond_length_angstrom": 1.933, "formation_energy_ev_per_atom": -3.139, "static_dielectric_constant": 8.38, "refractive_index": 1.633, "tauc_gap_ev": 6.664, "bulk_modulus_gpa": 32.457, "shear_modulus_gpa": 22.625, "electronic_dielectric_constant": 2.632, "hse06_gap_between_levels_at_gamma_ev": 5.968, "failures": [], "structure_from_the_learned_potential": {"cubic_cell_side_angstrom": 11.401, "positions_angstrom": {"B": [[6.523, 1.649, 7.893], [5.554, 4.063, 11.231]], "La": [[6.418, 1.78, 2.526], [1.77, 10.789, 6.088], [0.238, 6.718, 2.877], [3.046, 5.683, 5.899], [9.905, 10.033, 2.76], [3.345, 5.013, 2.177], [0.072, 4.672, 9.259], [4.722, 9.13, 8.39]], "Mg": [[3.708, 2.436, 4.717], [7.742, 3.179, 10.504]], "O": [[6.465, 0.548, 7.116], [10.865, 1.922, 9.705], [5.307, 1.131, 4.712], [3.265, 9.095, 11.119], [7.599, 10.328, 9.319], [2.875, 1.882, 11.361], [10.038, 7.754, 1.463], [3.945, 11.252, 6.664], [6.978, 1.543, 9.225], [8.754, 8.466, 3.871], [7.307, 6.191, 8.538], [7.502, 10.99, 2.511], [8.293, 9.399, 0.68], [9.007, 4.579, 9.935], [8.802, 1.985, 0.099], [2.104, 1.278, 4.624], [0.678, 11.038, 9.619], [3.74, 4.336, 4.163], [3.587, 3.3, 6.569], [9.911, 6.691, 8.829], [4.145, 2.763, 9.177], [4.184, 4.182, 11.37], [2.518, 8.96, 7.743], [10.649, 0.155, 0.357], [6.12, 7.817, 4.074], [6.832, 0.2, 0.119], [1.962, 4.013, 10.09], [0.076, 8.418, 7.576], [0.591, 5.615, 4.972], [8.965, 8.851, 7.697], [2.821, 6.831, 3.659], [11.39, 2.446, 3.3], [4.842, 5.07, 7.946], [1.088, 4.581, 2.116], [9.625, 4.308, 5.085], [5.038, 7.178, 9.531], [8.306, 7.011, 10.848], [11.102, 4.347, 7.171], [0.721, 0.964, 7.371], [5.687, 9.433, 0.974], [1.82, 7.068, 1.004], [11.172, 2.857, 0.699], [8.002, 5.874, 3.891], [3.95, 2.296, 2.366], [9.955, 6.662, 6.244], [4.877, 7.587, 6.419], [9.817, 11.373, 8.262], [11.358, 11.332, 3.981], [10.036, 9.53, 10.074], [7.427, 7.28, 1.873], [1.679, 6.319, 7.796], [3.429, 8.982, 2.209], [6.167, 4.726, 10.184], [3.702, 9.093, 4.697], [1.174, 8.83, 3.722], [1.344, 7.79, 9.873], [5.112, 11.003, 9.621], [7.782, 3.241, 3.433], [0.724, 9.421, 0.393], [3.999, 11.33, 1.214], [1.671, 0.855, 2.075], [5.942, 9.96, 5.646], [6.105, 2.868, 7.478], [6.32, 3.278, 0.571], [9.947, 4.543, 2.524]], "Si": [[10.324, 1.731, 11.286], [7.035, 10.325, 1.121], [6.582, 0.065, 9.917], [8.765, 4.448, 3.733], [8.561, 7.772, 0.83], [0.934, 1.134, 3.524], [3.106, 1.271, 1.445], [2.73, 8.447, 3.548], [5.208, 8.564, 5.199], [5.367, 0.087, 5.94], [10.72, 5.2, 5.885], [1.479, 7.84, 8.243], [7.596, 7.395, 3.502], [5.77, 5.882, 9.03], [4.603, 3.447, 7.77], [3.217, 3.16, 10.447], [1.834, 8.254, 11.348], [11.241, 3.569, 2.16], [10.048, 7.653, 7.498], [9.103, 10.028, 8.819], [4.096, 9.737, 0.978], [11.248, 10.342, 10.811], [11.256, 0.692, 8.645], [8.567, 6.072, 9.561]]}}, "structure_relaxed_by_dft": {"cubic_cell_side_angstrom": 11.239, "positions_angstrom": {"B": [[6.591, 1.693, 7.773], [5.263, 3.947, 10.956]], "La": [[6.399, 1.697, 2.394], [1.783, 10.875, 6.245], [0.173, 6.59, 2.948], [3.008, 5.523, 5.833], [9.965, 9.895, 2.753], [3.427, 5.088, 2.096], [0.14, 4.887, 9.399], [4.749, 9.1, 8.277]], "Mg": [[3.788, 2.428, 4.491], [7.584, 3.238, 10.416]], "O": [[6.552, 0.6, 6.984], [10.373, 2.003, 9.637], [5.327, 1.088, 4.585], [3.145, 9.019, 10.964], [7.384, 10.145, 9.074], [2.852, 1.629, 11.156], [9.977, 7.226, 1.19], [4.016, 11.182, 6.675], [6.997, 1.566, 9.129], [8.849, 8.167, 3.691], [7.106, 6.075, 8.282], [7.426, 10.731, 2.529], [8.351, 9.16, 0.766], [8.858, 4.612, 9.826], [8.563, 2.187, 0.439], [2.184, 1.291, 4.589], [0.562, 11.07, 9.484], [3.917, 4.353, 4.015], [3.603, 3.144, 6.373], [9.687, 6.733, 8.64], [4.164, 2.538, 8.974], [3.874, 4.063, 11.017], [2.508, 8.972, 7.743], [10.32, 0.203, 0.393], [6.119, 7.759, 4.001], [6.936, 0.142, 0.12], [1.746, 3.434, 9.562], [0.094, 8.376, 7.366], [0.622, 5.341, 5.01], [8.815, 8.828, 7.369], [2.677, 6.745, 3.716], [0.028, 2.384, 3.316], [4.642, 4.953, 7.828], [1.155, 4.533, 2.141], [9.477, 4.112, 5.184], [4.867, 7.106, 9.385], [7.951, 7.012, 10.556], [10.845, 4.408, 7.369], [0.61, 1.247, 7.311], [5.715, 9.208, 0.798], [1.747, 6.967, 0.981], [11.052, 2.86, 0.724], [7.85, 5.7, 3.963], [3.863, 2.244, 2.333], [9.84, 6.577, 6.056], [4.768, 7.454, 6.307], [9.573, 0.094, 8.044], [0.01, 11.168, 4.128], [9.826, 9.459, 9.819], [7.346, 7.009, 1.83], [1.716, 6.3, 7.72], [3.61, 8.584, 2.151], [5.976, 4.683, 10.027], [3.657, 9.047, 4.602], [1.148, 8.792, 3.428], [1.173, 7.719, 9.741], [4.999, 10.964, 9.598], [7.7, 3.084, 3.458], [0.596, 9.365, 0.4], [4.039, 11.069, 1.361], [1.634, 0.719, 2.081], [5.915, 9.799, 5.644], [6.144, 2.907, 7.37], [5.995, 3.158, 0.492], [9.843, 4.468, 2.624]], "Si": [[10.027, 1.812, 0.007], [7.059, 10.078, 1.109], [6.508, 0.104, 9.793], [8.651, 4.293, 3.814], [8.47, 7.503, 0.757], [0.979, 1.09, 3.553], [3.076, 1.152, 1.449], [2.701, 8.35, 3.464], [5.147, 8.45, 5.114], [5.405, 0.122, 5.865], [10.568, 5.047, 5.943], [1.461, 7.82, 8.126], [7.558, 7.203, 3.449], [5.587, 5.814, 8.852], [4.576, 3.317, 7.601], [3.073, 2.853, 10.14], [1.71, 8.189, 11.205], [11.14, 3.531, 2.205], [9.895, 7.614, 7.274], [8.908, 9.952, 8.551], [4.126, 9.506, 0.948], [10.972, 10.29, 10.63], [10.935, 0.903, 8.538], [8.358, 6.048, 9.327]]}}, "run_times": ["melt and quench on the learned potential PET-MAD-S 1.6 (with VASP's single points, to correct its pressure), 6 runs (99 to 101 atoms): 6,932 to 10,114 s each on 4 vCPUs (AMD EPYC).", "r²SCAN+rVV10 relaxation in VASP, 6 runs (99 to 101 atoms): 289 to 2,607 s each on 16 vCPUs (AMD EPYC, Intel Xeon).", "r²SCAN response to a field in VASP, 4 runs (99 to 101 atoms): 2,161 to 2,559 s each on 16 vCPUs (AMD EPYC).", "r²SCAN response to a field in VASP (again, by damped steps, as the Born charges had missed their sum rule) (101 atoms): 2,897 s on 16 vCPUs (AMD EPYC).", "r²SCAN+rVV10 force constants in VASP, 4 runs (99 to 101 atoms): 567 to 1,210 s each on 16 vCPUs (AMD EPYC, Intel Xeon).", "r²SCAN+rVV10 elastic constants in VASP, 6 runs (99 to 101 atoms): 1,304 to 2,407 s each on 16 vCPUs (AMD EPYC, Intel Xeon).", "HSE06 levels in VASP, 4 runs (99 to 101 atoms): 181 to 308 s each on 16 vCPUs (AMD EPYC, Intel Xeon).", "r²SCAN optical spectrum in VASP, 4 runs (99 to 101 atoms): 658 to 961 s each on 16 vCPUs (AMD EPYC, Intel Xeon)."]}